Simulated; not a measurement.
{"series": "Crystals in Cmcm with 2 La, 2+2 Sn and 2 X in the primitive cell: Hall coefficients", "what_changes": "the element X, and at times its site or the structure's type", "about": "These values are gathered from the members' own records, and the series may have further members that aren't given here. A pair of members is compared in the methods that have both. The methods disagree on it if two put it in opposite orders, each by more than any stated margin, and it's otherwise too close to tell if one is within that margin. Signs are counted likewise. A percentage is null where the mean size is within the margin. Agreement between methods doesn't show that they're right.", "quantities": [{"quantity": "the mean weak-field Hall coefficient at 295 K, for equal mean free paths, in 1e-10 m³/C", "methods_and_checks": ["Plane-wave PAW DFT, on perfect crystals at zero pressure, some of which may really be disordered, or stable only at another pressure or temperature. The main method is r²SCAN. Every method takes the main one's 0 K lattice. The transport is semiclassical, and the scattering isn't calculated: all states are assumed to have equal paths. The mean is a third of the Hall tensor's trace, and is negative for electrons. Our Hall coefficients missed their lab check, which was fixed beforehand for equal paths. In 15 nonmagnetic compounds at room temperature, two of them silicides and none an aluminide, the main method's differed from the measured ones by a median 59%, with one sign wrong, and 5 of 14 elements' signs were wrong too. For equal times the compounds' differed by 57%, with no sign wrong. With the phonons' own scattering they differed by 39%, with no sign wrong, in the 14 that gave a value. Most of the measurements are of films or were read off figures, and three doubtful ones were left out. Other studies of three of our worst misses, which we looked for only afterwards, differ from those used by up to tenfold and lie nearer to ours, so these figures may overstate our errors up to twofold."], "members": [{"member": "LiLaSn2 (Cmcm)", "note": "In r²SCAN its ρλ differs 3.2-fold between directions, so a polycrystal's Hall coefficient can lie far from this mean.", "r²SCAN": -15.5, "PBEsol": -13.5, "LAK": -15.6, "HSE06": -15.6, "r²SCAN with spin–orbit coupling": -16.3}, {"member": "LaNiSn2 (Cmcm)", "note": "In HSE06 the program warned of a possible lower state, with a gap or unpaired spins, though true metals can get that warning too. None was searched for.", "r²SCAN": 3.29, "PBEsol": 2.94, "LAK": 3.12, "HSE06": 3.36, "r²SCAN with spin–orbit coupling": 3.21}, {"member": "LaPdSn2 (Cmcm)", "note": "In HSE06 the program warned of a possible lower state, with a gap or unpaired spins, though true metals can get that warning too. None was searched for. For a field along at least one axis, the Hall coefficient's sign depends on the scattering. In r²SCAN its ρλ differs 2.1-fold between directions, so a polycrystal's Hall coefficient can lie far from this mean.", "r²SCAN": 3.01, "PBEsol": 2.98, "LAK": 3.23, "HSE06": 3.33, "r²SCAN with spin–orbit coupling": 2.95}], "agreement": {"margin": 0.05, "all methods": {"on_each_member's_sign": {"agree": 3, "disagree": 0}, "on_each_pair's_order": {"agree": 2, "disagree": 1}}, "PBEsol against r²SCAN": {"on_each_member's_sign": {"agree": 3, "disagree": 0}, "on_each_pair's_order": {"agree": 2, "disagree": 0, "too_close_to_tell": 1}, "mean_difference": 0.54, "mean_absolute_difference_as_percent_of_the_mean_size": 10.9, "mean_absolute_difference_in_changes_between_members_as_percent_of_their_mean_size": 12.5}, "LAK against r²SCAN": {"on_each_member's_sign": {"agree": 3, "disagree": 0}, "on_each_pair's_order": {"agree": 2, "disagree": 1}, "mean_difference": -0.0167, "mean_absolute_difference_as_percent_of_the_mean_size": 2.2, "mean_absolute_difference_in_changes_between_members_as_percent_of_their_mean_size": 2.1}, "HSE06 against r²SCAN": {"on_each_member's_sign": {"agree": 3, "disagree": 0}, "on_each_pair's_order": {"agree": 2, "disagree": 0, "too_close_to_tell": 1}, "mean_difference": 0.0967, "mean_absolute_difference_as_percent_of_the_mean_size": 2.2, "mean_absolute_difference_in_changes_between_members_as_percent_of_their_mean_size": 2.2}, "r²SCAN with spin–orbit coupling against r²SCAN": {"on_each_member's_sign": {"agree": 3, "disagree": 0}, "on_each_pair's_order": {"agree": 3, "disagree": 0}, "mean_difference": -0.313, "mean_absolute_difference_as_percent_of_the_mean_size": 4.3, "mean_absolute_difference_in_changes_between_members_as_percent_of_their_mean_size": 3.9}}}, {"quantity": "the mean weak-field Hall coefficient at 295 K, for equal relaxation times, in 1e-10 m³/C", "methods_and_checks": ["Plane-wave PAW DFT, on perfect crystals at zero pressure, some of which may really be disordered, or stable only at another pressure or temperature. The main method is r²SCAN. Every method takes the main one's 0 K lattice. The transport is semiclassical, and the scattering isn't calculated: all states are assumed to have equal times. The mean is a third of the Hall tensor's trace, and is negative for electrons. Our Hall coefficients missed their lab check, which was fixed beforehand for equal paths. In 15 nonmagnetic compounds at room temperature, two of them silicides and none an aluminide, the main method's differed from the measured ones by a median 59%, with one sign wrong, and 5 of 14 elements' signs were wrong too. For equal times the compounds' differed by 57%, with no sign wrong. With the phonons' own scattering they differed by 39%, with no sign wrong, in the 14 that gave a value. Most of the measurements are of films or were read off figures, and three doubtful ones were left out. Other studies of three of our worst misses, which we looked for only afterwards, differ from those used by up to tenfold and lie nearer to ours, so these figures may overstate our errors up to twofold."], "members": [{"member": "LiLaSn2 (Cmcm)", "note": "In r²SCAN its ρλ differs 3.2-fold between directions, so a polycrystal's Hall coefficient can lie far from this mean.", "r²SCAN": -10.4, "PBEsol": -10.3, "LAK": -11.6, "HSE06": -11.5, "r²SCAN with spin–orbit coupling": -10.1}, {"member": "LaNiSn2 (Cmcm)", "note": "In HSE06 the program warned of a possible lower state, with a gap or unpaired spins, though true metals can get that warning too. None was searched for.", "r²SCAN": 3.62, "PBEsol": 3.63, "LAK": 3.51, "HSE06": 3.22, "r²SCAN with spin–orbit coupling": 3.58}, {"member": "LaPdSn2 (Cmcm)", "note": "In HSE06 the program warned of a possible lower state, with a gap or unpaired spins, though true metals can get that warning too. None was searched for. For a field along at least one axis, the Hall coefficient's sign depends on the scattering. In r²SCAN its ρλ differs 2.1-fold between directions, so a polycrystal's Hall coefficient can lie far from this mean.", "r²SCAN": 3.17, "PBEsol": 3.61, "LAK": 2.89, "HSE06": 2.74, "r²SCAN with spin–orbit coupling": 2.96}], "agreement": {"margin": 0.05, "all methods": {"on_each_member's_sign": {"agree": 3, "disagree": 0}, "on_each_pair's_order": {"agree": 2, "disagree": 0, "too_close_to_tell": 1}}, "PBEsol against r²SCAN": {"on_each_member's_sign": {"agree": 3, "disagree": 0}, "on_each_pair's_order": {"agree": 2, "disagree": 0, "too_close_to_tell": 1}, "mean_difference": 0.183, "mean_absolute_difference_as_percent_of_the_mean_size": 3.2, "mean_absolute_difference_in_changes_between_members_as_percent_of_their_mean_size": 3.1}, "LAK against r²SCAN": {"on_each_member's_sign": {"agree": 3, "disagree": 0}, "on_each_pair's_order": {"agree": 3, "disagree": 0}, "mean_difference": -0.53, "mean_absolute_difference_as_percent_of_the_mean_size": 9.2, "mean_absolute_difference_in_changes_between_members_as_percent_of_their_mean_size": 7.8}, "HSE06 against r²SCAN": {"on_each_member's_sign": {"agree": 3, "disagree": 0}, "on_each_pair's_order": {"agree": 3, "disagree": 0}, "mean_difference": -0.643, "mean_absolute_difference_as_percent_of_the_mean_size": 11.2, "mean_absolute_difference_in_changes_between_members_as_percent_of_their_mean_size": 5.0}, "r²SCAN with spin–orbit coupling against r²SCAN": {"on_each_member's_sign": {"agree": 3, "disagree": 0}, "on_each_pair's_order": {"agree": 3, "disagree": 0}, "mean_difference": 0.0167, "mean_absolute_difference_as_percent_of_the_mean_size": 3.2, "mean_absolute_difference_in_changes_between_members_as_percent_of_their_mean_size": 3.6}}}, {"quantity": "the transverse magnetoresistance at 295 K, in 10 T and for a path of 10 nm, in %", "methods_and_checks": ["Plane-wave PAW DFT, on perfect crystals at zero pressure, some of which may really be disordered, or stable only at another pressure or temperature. The main method is r²SCAN. Every method takes the main one's 0 K lattice. The transport is semiclassical, and the scattering isn't calculated: all states are assumed to have equal paths. It's a mean over three axes at right angles, and has no lab check."], "members": [{"member": "LiLaSn2 (Cmcm)", "r²SCAN": 3.8, "PBEsol": 4.2, "LAK": 4.0, "HSE06": 3.9, "r²SCAN with spin–orbit coupling": 3.7}, {"member": "LaNiSn2 (Cmcm)", "note": "In HSE06 the program warned of a possible lower state, with a gap or unpaired spins, though true metals can get that warning too. None was searched for.", "r²SCAN": 2.1, "PBEsol": 2.2, "LAK": 2.1, "HSE06": 2.1, "r²SCAN with spin–orbit coupling": 1.9}, {"member": "LaPdSn2 (Cmcm)", "note": "In HSE06 the program warned of a possible lower state, with a gap or unpaired spins, though true metals can get that warning too. None was searched for.", "r²SCAN": 2.3, "PBEsol": 2.7, "LAK": 2.3, "HSE06": 2.4, "r²SCAN with spin–orbit coupling": 2.0}], "agreement": {"margin": 0.01, "all methods": {"on_each_member's_sign": {"agree": 3, "disagree": 0}, "on_each_pair's_order": {"agree": 3, "disagree": 0}}, "PBEsol against r²SCAN": {"on_each_member's_sign": {"agree": 3, "disagree": 0}, "on_each_pair's_order": {"agree": 3, "disagree": 0}, "mean_difference": 0.3, "mean_absolute_difference_as_percent_of_the_mean_size": 11.0, "mean_absolute_difference_in_changes_between_members_as_percent_of_their_mean_size": 17.6}, "LAK against r²SCAN": {"on_each_member's_sign": {"agree": 3, "disagree": 0}, "on_each_pair's_order": {"agree": 3, "disagree": 0}, "mean_difference": 0.0667, "mean_absolute_difference_as_percent_of_the_mean_size": 2.4, "mean_absolute_difference_in_changes_between_members_as_percent_of_their_mean_size": 11.8}, "HSE06 against r²SCAN": {"on_each_member's_sign": {"agree": 3, "disagree": 0}, "on_each_pair's_order": {"agree": 3, "disagree": 0}, "mean_difference": 0.0667, "mean_absolute_difference_as_percent_of_the_mean_size": 2.4, "mean_absolute_difference_in_changes_between_members_as_percent_of_their_mean_size": 5.9}, "r²SCAN with spin–orbit coupling against r²SCAN": {"on_each_member's_sign": {"agree": 3, "disagree": 0}, "on_each_pair's_order": {"agree": 3, "disagree": 0}, "mean_difference": -0.2, "mean_absolute_difference_as_percent_of_the_mean_size": 7.3, "mean_absolute_difference_in_changes_between_members_as_percent_of_their_mean_size": 11.8}}}]}